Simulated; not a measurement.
{"formula": "MnFeNb4O12", "space_group": "P2_1", "property": "magnetic ground state among collinear orders", "method": {"name": "r²SCAN+U (U = 1.7 eV on Mn and 2.5 eV on Fe)", "program": "dft", "known_error": "On oxides and halides with a U in our tests, it told rightly whether a magnet has a net moment or is an antiferromagnet in 158 of 184, missed measured ordered moments by 0.3 μB on average, and gave an order to 10 of 11 that really have none. Its competing phases and elements may have used any of our builds. Put on one zero, their energies agreed within 0.13 meV per atom in nine of ten, but about one magnetic run in fifty ended in another state."}, "notes": ["The moments are spins alone, and a site's is that within a sphere whose radius is about 0.4 of its atom's shortest bond.", "In our tests on oxides, the gap in r²SCAN with a U missed measured ones by 0.5 eV on average, and was about as often too wide as too narrow.", "With a U, an order of the d orbitals can distort a crystal far more than it really does."], "caution": "Some of these results are doubtful; see the notes after them.", "values": {"magnetic_order": "antiferromagnetic", "kind_of_order_is_decided_in_this_method": true, "net_moment_μB_per_formula_unit": 0.0, "site_moments_μB": {"Mn": [4.19, -4.19], "Fe": [3.47, -3.47]}, "list_of_orders": [{"order": "the ground state's order (spins opposed in half of the Fe–Mn pairs at 3.22 Å, half at 4.56 Å, none of the Mn–Mn pairs at 5.78 Å and half of the Fe–Fe pairs at 7.67 Å)", "energy_meV_per_magnetic_atom": -0.8}, {"order": "spins opposed in half of the Fe–Mn pairs at 3.22 Å, half at 4.56 Å, all of the Mn–Mn pairs at 5.78 Å and half of the Fe–Fe pairs at 7.67 Å", "energy_meV_per_magnetic_atom": -0.6}, {"order": "spins opposed in none of the Fe–Mn pairs at 3.22 Å, all at 4.56 Å, all of the Mn–Mn pairs at 5.78 Å and all of the Fe–Fe pairs at 7.67 Å", "energy_meV_per_magnetic_atom": -0.4}, {"order": "Fe opposed to Mn (spins opposed in all of the Fe–Mn pairs at 3.22 Å, all at 4.56 Å, none of the Mn–Mn pairs at 5.78 Å and none of the Fe–Fe pairs at 7.67 Å)", "energy_meV_per_magnetic_atom": -0.1}, {"order": "parallel spins", "energy_meV_per_magnetic_atom": 0}]}, "structure": {"cell": {"a": 5.064, "b": 14.393, "c": 5.772, "beta": 90.2}, "sites": [["Mn", "2a", 0.2483, 0, 0.4212], ["Fe", "2a", 0.2525, 0.5008, 0.921], ["Nb", "2a", 0.2476, 0.3386, 0.4357], ["Nb", "2a", 0.249, 0.1616, 0.9341], ["Nb", "2a", 0.2514, 0.8384, 0.9289], ["Nb", "2a", 0.2526, 0.6614, 0.4294], ["O", "2a", 0.0684, 0.0983, 0.6502], ["O", "2a", 0.0689, 0.402, 0.1545], ["O", "2a", 0.079, 0.7447, 0.12], ["O", "2a", 0.0797, 0.7556, 0.6191], ["O", "2a", 0.095, 0.081, 0.1303], ["O", "2a", 0.1035, 0.419, 0.6416], ["O", "2a", 0.4021, 0.5815, 0.6315], ["O", "2a", 0.4048, 0.918, 0.1291], ["O", "2a", 0.4198, 0.2437, 0.6271], ["O", "2a", 0.4205, 0.2548, 0.1272], ["O", "2a", 0.4284, 0.5968, 0.1446], ["O", "2a", 0.4317, 0.9009, 0.6448]], "relaxed_in": "r²SCAN+U (U = 1.7 eV on Mn and 2.5 eV on Fe)", "starting_structure": "a calculated one from the Materials Project"}, "ground_state": {"method": "r²SCAN+U", "program": "dft", "energy_above_hull_meV_per_atom": 1}, "notes_on_the_results": {"notes": ["By their coarse meshes of k-points, the list's energies can be several meV off.", "The crystal's structure is within 0.1 Å of space group P2_12_12.", "The crystal's relaxation began in space group P2_12_12 with 36 atoms in the primitive cell, and didn't keep that symmetry.", "Spins are opposed in half of the Fe–Mn pairs at 3.21 Å and in none at 4.55 Å. The spins form (100) layers 2.5 Å apart, two up and two down.", "This is the lowest state found from 16 collinear starts. The list's distances and energies, per Mn or Fe atom, are from rougher runs with fewer k-points, on the structure to which parallel spins first relaxed. With the two compared states relaxed and with the full k-points, this state lies 1.2 meV per Mn or Fe atom below parallel spins. The list leaves out further states, from −0.4 up.", "Parallel spins gain 5.1 meV per Mn or Fe atom by a distortion that changes the crystal's symmetry, to which an opposed order led, and the comparison allows for that.", "The electrons with a U may settle in several states, and this is the lowest that a search found in this cell. The orbitals with a U have less symmetry than the starting structure, and the atoms were free to follow."]}}